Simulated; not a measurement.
{"formula": "Sr6As2PI3", "space_group": "C2/m", "property": "relaxed structure and formation energy", "method": {"name": "r²SCAN+rVV10", "program": "dft"}, "notes": ["A learned potential took the relaxation's first steps, and DFT finished it. No distortion of lower symmetry was looked for, except any that an order of spins or orbitals brings, so the crystal may be unstable against one.", "The values with spin–orbit coupling rest on a further run, with no atom moved. All the others leave it out.", "The hull is built from a list of measured and predicted phases of these elements, in the same method. Most of those were relaxed by a learned potential and then loosely by DFT, which in a few left the potential's cell as it was.", "A label such as Sr1 counts that element's sites, in the structure's order.", "Our list of phases has no other structure of this formula, so none was compared.", "The gap in r²SCAN+rVV10 is typically 20 to 30% too narrow, by our tests."], "structure": {"cell": {"a": 7.9, "b": 13.683, "c": 8.2, "beta": 108.73}, "sites": [["Sr", "4i", 0.2626, 0, 0.8014], ["Sr", "8j", 0.2306, 0.1644, 0.1985], ["As", "4g", 0, 0.3333, 0], ["P", "2a", 0, 0, 0], ["I", "2d", 0, 0.5, 0.5], ["I", "4h", 0, 0.1671, 0.5]], "relaxed_in": "r²SCAN+rVV10", "before_relaxation": {"source": "a calculated one from the Alexandria database", "space_group": "C2/m", "cell": {"a": 7.963, "b": 13.792, "c": 8.355, "beta": 108.53}, "sites": [["Sr", "4i", 0.2623, 0, 0.8036], ["Sr", "8j", 0.2293, 0.1639, 0.1963], ["As", "4g", 0, 0.3333, 0], ["P", "2a", 0, 0, 0], ["I", "2d", 0, 0.5, 0.5], ["I", "4h", 0, 0.1669, 0.5]]}}, "values": {"formation_energy_eV_per_atom": -1.698, "energy_above_hull_meV_per_atom": 0, "cohesive_energy_eV_per_atom": 3.84, "band_gap_eV": 1.76, "gap_is_direct": false, "least_direct_gap_eV": 1.87, "density_g_per_cm3": 4.3, "volume_Å3_per_atom": 34.98, "magnetic_order": "none", "formation_energy_with_spin_orbit_eV_per_atom": -1.691, "band_gap_with_spin_orbit_eV": 1.69, "least_direct_gap_with_spin_orbit_eV": 1.85, "dimensions_of_bonding": 3, "is_polar": false, "nearest_neighbours_Å": {"Sr–P": 3.02, "Sr–As": 3.07, "Sr–I": 3.51}, "neighbours": {"Sr1": "1 P at 3.02 Å, 2 As at 3.07 Å and 3 I (2 at 3.51 and 1 at 3.55 Å) [SrPAs₂I₃ octahedron, angles 81 to 97°]", "Sr2": "1 P at 3.02 Å, 2 As at 3.07 Å and 3 I (2 at 3.51 and 1 at 3.55 Å) [SrPAs₂I₃ octahedron, angles 80 to 97°]", "As": "6 Sr at 3.07 Å", "P": "6 Sr at 3.02 Å", "I1": "6 Sr (4 at 3.51 and 2 at 3.55 Å)", "I2": "6 Sr (4 at 3.51 and 2 at 3.55 Å)"}, "lowest_mixture_of_other_formulas": [{"formula": "Sr2AsI", "space_group": "R-3m", "share_of_atoms": 0.667, "formation_energy_eV_per_atom": -1.707, "structure_is_by_analogy": true}, {"formula": "Sr2PI", "space_group": "R-3m", "share_of_atoms": 0.333, "formation_energy_eV_per_atom": -1.682, "structure_is_by_analogy": true}], "energy_above_that_mixture_meV_per_atom": 0}, "notes_on_the_results": {"notes": ["Through its 2 As, 1 P and 3 I, each Sr shares edges with 12 Sr, and corners with 6 Sr (Sr–P/As/I–Sr 179 to 180°).", "The formation energy is relative to fcc Sr (ferromagnetic in r²SCAN+rVV10, unlike the real metal; the moments lower that metal by about 8 meV per Sr atom), grey As, black P (measured enthalpies usually start from red P or else from white P, which lies higher) and solid I₂.", "No moments survive from a start with parallel spins.", "The band gap is indirect, from Γ to the zone-boundary point k = (0.5, 0.5, −0.5). The least direct gap lies at the zone-boundary point k = (0.5, 0.5, −0.5). Here k is in the reciprocal axes of the conventional cell."], "on_the_method": {"known_error": "On compounds with a large volume per atom in our tests, it missed measured formation enthalpies by 0.06 eV per atom and volumes by 1.7% on average. Its competing phases and elements may have used any of our builds. Put on one zero, their energies agreed within 0.13 meV per atom in nine of ten, but about one magnetic run in fifty ended in another state."}}, "run_times": {"relaxation_and_ground_state": ["The learned potential PET-MAD, first guess at the structure, which DFT may not use (12 atoms): 13 s on 4 vCPUs (AMD EPYC).", "r²SCAN+rVV10 single point, 2 runs (12 atoms, 3×3×3 k-mesh): 16 s and 34 s (spin-polarised) on 4 vCPUs (Intel Xeon).", "r²SCAN+rVV10 single point (12 atoms, 100 k-points): 12 s on 16 vCPUs (Intel Xeon).", "r²SCAN+rVV10 relaxation (12 atoms, 3×3×3 k-mesh, 6 steps): 7 s on 16 vCPUs (AMD EPYC).", "r²SCAN+rVV10 single point with band energies, 2 runs (12 atoms, 3×3×3 k-mesh): 7 s (bands at 45 k-points) and 28 s (bands at 81 k-points) on 16 vCPUs.", "r²SCAN+rVV10+SOC single point with band energies (12 atoms, 3×3×3 k-mesh, bands at 10 k-points): 30 s on 16 vCPUs (Intel Xeon).", "Together these used 27 vCPU-minutes."]}}